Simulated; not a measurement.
{"property": "core-level binding energies and their shifts (XPS)", "molecule": "CH2F2", "molecule_name": "difluoromethane", "structure_from": "One conformer of a single free molecule, which r²SCAN+rVV10 in our DFT code relaxed from the learned potential OrbMol's. Some such vapours are largely dimers, and some of these compounds may never have been made.", "series": ["Core levels of the fluoromethanes, as free molecules, changing the number of F", "Core levels of compounds of C, as free molecules, changing the ligands"], "definition": "A binding energy is the energy that takes one electron out of that atom's core shell, with the other electrons relaxed and the nuclei held, as in the main line of an X-ray photoelectron spectrum (XPS). It counts from the vacuum level. A shift is this line less the other, so that a positive one is a higher binding energy. Its initial-state part is the change in the depth of the shell's Kohn–Sham level without a hole, and its final-state part is the rest, which is negative where the hole is better screened. Satellites, multiplets and vibrations are left out.", "method": "Plane-wave PAW DFT in VASP 6.6.1, in r²SCAN, HSE06, RPBE and PBEsol, all on that one structure, with a cutoff of 450 eV, real-space projectors, Gaussian smearing of 0.05 eV and a cube 13 Å wide, with the Coulomb kernel cut off. The PAW files are C, H and F. Each energy is the difference of two self-consistent total energies, with and without the hole (ΔSCF). The hole is spherical and has no spin, and the rest of the core is frozen. The runs have no spin. The electron leaves the molecule. With a hole the bands' fillings are held, with few or no empty bands, so VASP's warnings of too few bands and of their order are expected. The energy is minimised until a step gains under 3 meV, or for at most 40 steps (twice, if those still gain over 30), in PBEsol from the ground state's orbitals, and then in each other functional from the last one's. That aims at the state which grows out of the ground state, though where the hole pulls an empty level down, electrons can drift into it. Charges are Bader's, from critic2, and count the hole's own. They're only a rough guide to a shift, since a hole makes its atom's basin swell, and the border between two atoms of one element moves easily.", "scale": "The calculation gives only differences, so each functional is made to match one measured line of each element, which no shift depends on: C 1s at 290.84 eV in CH4 gas (as given by Wang and Chong, 2025); F 1s at 694.31 eV in HF gas (as given by Beach, 1985).", "known_errors": "Our lab check was on free molecules. r²SCAN missed 90 measured shifts between two gases or two atoms of one by 0.14 eV on average, or 7% of their mean size (HSE06 by 0.16 eV, RPBE by 0.21 eV and PBEsol by 0.17 eV), and by 0.8 at most, and had the right sign in 86 of the 86 of 0.2 eV or more. That met our own marks. On the molecules by which we chose the PAW files, r²SCAN's shifts differed on average from those of all-electron PySCF, whose whole core relaxes, by 0.05 eV for C (1%; 10 molecules; 0.03 eV in the final-state part alone) and 0.03 eV for F (3%; 8 molecules; 0.01 eV in the final-state part alone). A line also depends on its structure: bonds 0.02 Å shorter moved one molecule's Hf 4f by 0.22 eV.", "second_code": "PySCF repeated the shifts on the same structures, also with a spherical hole that has no spin, but always in the line's own shell, and with the whole core relaxed. Its r²SCAN has all electrons, scalar relativity (X2C), and Dyall's triple-zeta basis, with its core functions on the hole's atom. That missed 84 of our check's measured shifts by 0.14 eV on average, or 7%, where VASP's r²SCAN missed them by 0.13. Its CCSD(T) correlates the valence of a Hartree–Fock state, in which our own script holds the hole as a fixed potential. It has no relativity, and def2-TZVP, which is uncontracted on the hole's atom. That missed 59 of our check's measured shifts by 0.07 eV on average, or 3%, where VASP's r²SCAN missed them by 0.10.", "lines": [{"line": "C 1s", "atom": "C1", "which_is": "C bonded to 2 H and 2 F", "atoms_like_it_with_itself": 1, "bond_lengths_ang": {"H": [1.09, 1.09], "F": [1.36, 1.36]}, "binding_energy_eV": {"r²SCAN": 296.35, "HSE06": 296.44, "RPBE": 296.12, "PBEsol": 296.21}, "shifts": [{"from": "free CH4's C bonded to 4 H", "eV": {"r²SCAN": 5.51, "HSE06": 5.6, "RPBE": 5.28, "PBEsol": 5.37}, "initial-state_part_in_r²SCAN_eV": 5.09, "final-state_part_in_r²SCAN_eV": 0.42}], "that_shift_in_PySCF": {"eV": {"r²SCAN": 5.43, "CCSD(T)": 5.53}}, "in_r²SCAN": {"bader_charge_without_and_with_the_hole_e": [1.19, 0.23]}}, {"line": "F 1s", "atom": "F2", "which_is": "F bonded to C", "atoms_like_it_with_itself": 2, "bond_lengths_ang": {"C": [1.36]}, "binding_energy_eV": {"r²SCAN": 693.71, "HSE06": 693.7, "RPBE": 693.62, "PBEsol": 693.76}, "shifts": [{"from": "free HF's F bonded to H", "eV": {"r²SCAN": -0.6, "HSE06": -0.61, "RPBE": -0.69, "PBEsol": -0.55}, "initial-state_part_in_r²SCAN_eV": 0.52, "final-state_part_in_r²SCAN_eV": -1.12}], "that_shift_in_PySCF": {"eV": {"r²SCAN": -0.58, "CCSD(T)": -0.54}}, "in_r²SCAN": {"bader_charge_without_and_with_the_hole_e": [-0.67, 0.09]}}], "agreement_of_the_functionals": {"shifts_whose_sign_they_agree_on": 2, "shifts_whose_sign_they_disagree_on": 0, "their_mean_span": "0.23 eV, or 7% of the shifts' mean size"}, "structure": {"about": "In Å. The atoms with lines are numbered.", "atoms": ["C1 0.00 0.00 0.00", "F2 -1.00 -0.24 -0.89", "H 0.90 -0.51 -0.34", "H 0.13 1.08 0.11", "F -0.37 -0.52 1.20"]}, "run_times": ["a molecule's ground state and core hole in PySCF, in r²SCAN, 2 runs (5 atoms): 42 to 48 s each on 16 vCPUs (AMD EPYC, Intel Xeon).", "a molecule's ground state and core hole in PySCF, in CCSD(T), 2 runs (5 atoms): 33 to 63 s each on 16 vCPUs (Intel Xeon)."]}